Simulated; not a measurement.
{"formula": "Pd6Au2Si", "space_group": "Amm2", "property": "orbital make-up of the electronic states", "method": {"name": "r²SCAN, with Löwdin's projections of the states", "program": "our DFT code", "known_error": "In our tests on 61 crystals, our DFT code and VASP agreed within 0.05 eV on a centre and 1 point on a share nine times in ten, but another choice of orbitals often changes a share by 10 to 60% of itself, and typically moves a centre by 0.1 eV, or by 0.3 for an early metal's d and 0.7 for a metal's p."}, "notes": ["Our DFT code projects the states on free atoms' orbitals, made orthogonal by Löwdin's method, and our own script averages over energy, so counts and shares are approximate.", "A shell's centre is the mean energy of the middle 80% of its filled states, over all its element's atoms, and its marks are the means around their 10% and 90% points. Its count includes its share of the bonds, so a formally empty shell has one too.", "Energies are from the Fermi level, and states are counted down to −12 eV, or −17 for Si 3p. A shell may have gaps between its marks, so its centre is a mean and needn't be a level. Weight in a distant band can pull a mark far out, and the centre too.", "Densities of states are of both spins, and are converged to about 5%, except beside narrow peaks and in dips. Those at the Fermi level are averaged over about 0.1 eV, so beside a steep edge they take in its tail.", "The rest of the states lies in shells that aren't named, such as most elements' outer s, or in no orbital, as between the atoms. Most metals' empty p shells aren't projected on, so their neighbours' counts and shares take in part of that weight.", "These states are calculated without spin–orbit coupling, which would split Au 5d."], "values": {"filled_shells": {"Pd 4d": {"electrons_per_atom": 9.4, "centre_eV": -2.69, "lower_mark_eV": -5.2, "upper_mark_eV": -0.8}, "Au 5d": {"electrons_per_atom": 9.7, "centre_eV": -4.04, "lower_mark_eV": -5.5, "upper_mark_eV": -1.4}, "Si 3p": {"electrons_per_atom": 2.5, "centre_eV": -5.17, "lower_mark_eV": -7.2, "upper_mark_eV": -1.7}}, "states_at_the_fermi_level_per_eV_per_atom": 0.37, "mean_states_per_eV_per_atom_in_ranges_from_the_fermi_level": {"−1.5 to 0 eV": 1.32, "−0.3 to 0 eV": 0.4, "0 to 0.3 eV": 0.37, "0 to 1.5 eV": 0.33}, "shares_at_the_fermi_level_percent": {"Pd 4d": 57, "Au 5d": 7, "Si 3p": 7, "the rest": 28}, "states_at_the_fermi_level_per_eV_per_atom_of_its_element": {"Pd 4d": 0.32, "Au 5d": 0.12, "Si 3p": 0.24}}, "structure": {"cell": {"a": 2.87, "b": 12.833, "c": 7.549}, "sites": [["Pd", "2a", 0, 0, 0], ["Pd", "2b", 0.5, 0, 0.3325], ["Pd", "4d", 0, 0.1177, 0.582], ["Pd", "4e", 0.5, 0.1751, 0.8943], ["Au", "4d", 0, 0.1755, 0.2154], ["Si", "2b", 0.5, 0, 0.7434]], "relaxed_in": "r²SCAN", "starting_structure": "a calculated one from the Alexandria database"}, "ground_state": {"method": "r²SCAN", "program": "our DFT code", "energy_above_hull_meV_per_atom": 42, "magnetic_order": "none"}, "notes_on_the_results": {"notes": ["Within 1.5 eV of the Fermi level the density of states, per eV and atom and averaged over about 0.1 eV, is highest (2.05) at −0.90 eV. Within 1.5 eV of the Fermi level it is lowest (0.25) at +1.20 eV."]}, "run_times": {"this_property": ["Our DFT code, r²SCAN single point with density of states (9 atoms, 432 k-points, 2,300-point k-mesh for the density of states): 45 s on 16 vCPUs (AMD EPYC)."]}}